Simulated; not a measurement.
{"formula": "Sr3BiRhO6", "space_group": "R-3c", "property": "spin–orbit splittings at the band edges", "method": {"name": "r²SCAN with spin–orbit coupling", "program": "dft", "known_error": "In our tests on 11 semiconductors with no atom heavier than tellurium, r²SCAN's split-off energies were typically 5% under the measured ones (in Carrier and Wei, arXiv:cond-mat/0403409), while its gaps are usually too narrow, and its spin splittings have had only one test against measurement (Sakano et al., arXiv:1205.3005)."}, "notes": ["The bands, and so the gap, were made self-consistent with spin–orbit coupling, with no atom moved.", "The crystal has an inversion, which with time reversal keeps every level twofold, so no band's spins are split.", "Coordinates of k are in the reciprocal axes of the conventional cell.", "The remaining notes are on the crystal's structure and ground state.", "With spin–orbit coupling a gap in r²SCAN is usually too narrow, so it needn't be nearer the real one than the gap without."], "values": {"r²SCAN_gap_without_the_coupling_eV": 2.06, "r²SCAN_gap_with_the_coupling_eV": 1.73, "valence_top_at": "near k = (0.02, 0, 0.96)", "conduction_bottom_at": "near k = (0, 0, 0.75)", "valence_spin_splitting_meV": 0, "valence_spin_splitting_coefficient_α_eV_Å": 0, "conduction_spin_splitting_meV": 0, "conduction_spin_splitting_coefficient_α_eV_Å": 0}, "structure": {"cell": {"a": 9.733, "c": 11.765}, "sites": [["Sr", "18e", 0.3684, 0, 0.25], ["Bi", "6a", 0, 0, 0.25], ["Rh", "6b", 0, 0, 0], ["O", "36f", 0.0241, 0.1824, 0.3946]], "relaxed_in": "r²SCAN", "starting_structure": "a guess, made by putting other elements into another crystal's structure, and relaxing or resizing it with learned potentials"}, "ground_state": {"method": "r²SCAN", "program": "dft", "energy_above_hull_meV_per_atom": 0, "magnetic_order": "none"}, "notes_on_the_results": {"notes": ["Without the coupling, neither edge is a threefold level that lies clear of the other bands, so no split-off energy is given.", "The remaining notes are on the crystal's structure and ground state.", "Without spin–orbit coupling, a wide gap in r²SCAN of an oxide of Bi is typically within about 10% of the measured edge of absorption."]}, "run_times": {"this_property": ["r²SCAN+SOC single point with band energies (22 atoms, 32 k-points, with a search for the band edges over many further k-points): 17 s on 16 vCPUs (AMD EPYC)."]}}